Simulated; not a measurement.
{"formula": "CaIrGe", "space_group": "P4/nmm", "property": "Bader charges", "method": {"name": "r²SCAN, with Bader's analysis of the density", "program": "our DFT code", "known_error": "In our tests on over 100 crystals, our DFT code's and VASP's mean charges of an element differed by 0.01 e in the median, and by about 0.3 e at most, in perchlorates, where our DFT code's match a calculation with all the electrons."}, "notes": ["A Bader charge is not an oxidation state: in a salt it's usually smaller, and in an alloy it also counts how the atoms share the space.", "Our own script averages the atoms' charges, and gives any maximum of the density on a bond between two like atoms of a non-metal or metalloid to those atoms.", "Electrons between the atoms, as in an electride, count as an atom's unless the density has a maximum there.", "The values leave out spin–orbit coupling."], "structure": {"origin_choice": 2, "cell": {"a": 4.188, "c": 6.926}, "sites": [["Ca", "2c", 0.25, 0.25, 0.3227], ["Ir", "2a", 0.75, 0.25, 0], ["Ge", "2c", 0.25, 0.25, 0.7991]], "relaxed_in": "r²SCAN", "starting_structure": "a calculated one from the Alexandria database"}, "values": {"mean_charges_e": {"Ca": 1.34, "Ir": -0.95, "Ge": -0.39}, "mean_basin_volumes_Å3": {"Ca": 14.7, "Ir": 21.1, "Ge": 24.9}}, "ground_state": {"method": "r²SCAN", "program": "our DFT code", "energy_above_hull_meV_per_atom": 24, "magnetic_order": "none"}, "run_times": {"this_property": ["Our DFT code, r²SCAN single point with Bader charges (6 atoms, 720 k-points): 20 s on 4 vCPUs (AMD EPYC)."]}}